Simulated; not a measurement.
{"formula": "BaSrTe2", "space_group": "R-3m", "property": "band gap", "method": {"name": "HSE06, without phonons or spin–orbit coupling, but for the values that name the coupling", "program": "dft", "known_error": "In our tests on 150 semiconductors to which it gave 1 to 4 eV, HSE06 missed the measured gap by 0.3 eV on average, and was up to about 1 eV too narrow in ionic ones."}, "notes": ["The change that spin–orbit coupling makes to the gap is from HSE06 made self-consistent with it.", "In our tests on 16 gaps under 4 eV, HSE06 with the coupling was 0.2 eV narrower than measured on average, and it can be 1 eV narrower in an ionic crystal.", "Coordinates of k are in the reciprocal axes of the conventional cell."], "structure": {"cell": {"a": 4.836, "c": 23.716}, "sites": [["Ba", "3a", 0, 0, 0], ["Sr", "3b", 0, 0, 0.5], ["Te", "6c", 0, 0, 0.2457]], "relaxed_in": "r²SCAN+rVV10", "starting_structure": "a calculated one from the Alexandria database"}, "values": {"band_gap_eV": 2.32, "gap_type": "indirect", "valence_top_at": "Γ", "conduction_bottom_at": "zone-boundary point k = (0, 0.5, 1)", "least_direct_gap_eV": 2.93, "least_direct_gap_at": "zone-boundary point k = (0, 0.5, 1)", "band_gap_with_spin_orbit_eV": 2.03, "least_direct_gap_with_spin_orbit_eV": 2.66}, "ground_state": {"method": "r²SCAN+rVV10", "program": "dft", "energy_above_hull_meV_per_atom": 7, "band_gap_eV": 1.94, "band_gap_with_spin_orbit_eV": 1.68, "magnetic_order": "none"}, "run_times": {"this_property": ["HSE06 single point (4 atoms, 64 k-points): 6 s on 16 vCPUs (AMD EPYC).", "HSE06 single point with band energies (4 atoms, 25 k-points, bands at 1 k-point): 8 s on 16 vCPUs (AMD EPYC).", "HSE06+SOC single point with band energies (4 atoms, 25 k-points, bands at 1 k-point): 28 s on 16 vCPUs (AMD EPYC).", "Together these used 11 vCPU-minutes."]}}